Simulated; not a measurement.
{"formula": "Ba2EuBiO6", "space_group": "P-1", "property": "effective masses", "method": {"name": "r²SCAN without spin–orbit coupling or phonons, as the bare bands' conductivity masses, averaged over each edge's carriers at 300 K", "program": "The DFT code and BoltzTraP2 26.3.1"}, "notes": ["A carrier's mass is the harmonic mean over directions.", "The distance to the next band is the least at one k-point, among the states within 0.1 eV of the edge.", "Spin–orbit coupling on its heavy atoms can change the masses markedly.", "The moments are held in their order, which a real crystal may have lost at 300 K. Another order, even of nearly the same energy, can halve or double a heavy mass.", "The remaining notes are on the crystal's structure and ground state.", "The crystal's structure is within 0.1 Å of space group R-3.", "r²SCAN puts Eu's filled 4f levels too high, which narrows the gap of a compound of divalent Eu or closes it, and its volume can be 5% too small. It also binds trivalent Eu too weakly, by about 0.6 eV for each Eu atom beyond its usual error, in our test against measurement.", "Beside the open 4f shell of trivalent Ce, Eu or Yb, the gap in r²SCAN usually opens at the 4f levels, and was 4 to 8 times too narrow in our tests on five oxides.", "r²SCAN can choose the wrong magnetic order, or give one to a crystal that really has none."], "caution": "Some of these results are doubtful; see the notes after them.", "values": {"electron_mass_mₑ": 4.9, "electron_masses_by_direction_mₑ": {"at 6° from [011]": 3.2, "at 6° from [01−1]": 4.2, "at 3° from the normal to the bc plane": 15}, "electron_density_of_states_mass_mₑ": 4.3, "effective_density_of_conduction_states_at_300_K_per_cm3": 2.2e+20, "distance_to_the_next_conduction_band_of_its_spin_eV": 1.48, "hole_mass_mₑ": 4.1, "hole_masses_by_direction_mₑ": {"at 7° from [01−1]": 1.9, "at 7° from [011]": 6.0, "at 3° from the normal to the bc plane": 31}, "hole_density_of_states_mass_mₑ": 4.8, "effective_density_of_valence_states_at_300_K_per_cm3": 2.6e+20, "distance_to_the_next_valence_band_of_its_spin_eV": 0.03}, "structure": {"cell": {"a": 6.092, "b": 6.095, "c": 6.096, "alpha": 60.7, "beta": 60.76, "gamma": 60.71}, "sites": [["Ba", "2i", 0.2509, 0.2511, 0.2519], ["Eu", "1a", 0, 0, 0], ["Bi", "1h", 0.5, 0.5, 0.5], ["O", "2i", 0.207, 0.3126, 0.7337], ["O", "2i", 0.2604, 0.7925, 0.6877], ["O", "2i", 0.315, 0.7376, 0.2049]], "relaxed_in": "r²SCAN", "starting_structure": "a guess, made by putting other elements into another crystal's structure, and relaxing or resizing it with learned potentials"}, "ground_state": {"method": "r²SCAN", "program": "dft", "energy_above_hull_meV_per_atom": 0, "magnetic_order": "antiferromagnetic"}, "notes_on_the_results": {"notes": ["The gap of these bands, 0.50 eV, is well under HSE06's, 3.39, so their edges may be other states than the real ones, or have other shapes.", "The magnetic cell is twice as large as the crystal's primitive cell. That folds the bands, so the next band can be the same one, brought from another wavevector.", "The remaining notes are on the crystal's structure and ground state.", "The crystal's relaxation began in space group C2/m with 10 atoms in the primitive cell, and didn't keep that symmetry.", "Its Eu has a moment of about 6 μB, which marks it as trivalent, or nearly so. The real trivalent ion has no moment in its ground state, since its orbital moment, which is left out here, cancels its spin. r²SCAN also puts its one empty majority-spin 4f level at or just above the Fermi level, which closes any real gap or makes it far too narrow."], "on_the_method": {"known_error": "We have no test on magnets or on bands as narrow as its electrons' and holes', whose masses depend strongly on the functional, and whose real carriers often hop as small polarons."}}, "run_times": {"this_property": ["r²SCAN single point with band energies, 5 runs (20 atoms, 108 k-points, spin-polarised): from 31 s (bands at 20 k-points) to 2.1 min (bands at 320 k-points) on 16 vCPUs (Intel Xeon), summing to 6.0 min.", "BoltzTraP2, band interpolation and Boltzmann transport (20 atoms, 6 bands, 375 irreducible k-points): 9 s on 4 vCPUs (AMD EPYC).", "Together these used 96 vCPU-minutes."]}}